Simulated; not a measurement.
{"formula": "EuCl3", "space_group": "P2_1/m", "property": "infrared spectrum", "method": {"name": "PBEsol+U (U = 8.8 eV on Eu), from the harmonic vibrations at Γ and the Born charges", "program": "dft", "known_error": "In our tests of r²SCAN on 200 measured infrared and Raman lines of 41 crystals, half of the frequencies were within 1.6% and nine in ten within 7%, soft ones worst, but no intensity was compared with a measurement; none of those tests was on a magnet or was in PBEsol+U."}, "notes": ["By symmetry, the optical modes are 8Ag + 4Bg, seen in Raman spectra alone; and 3Au + 6Bu, seen in infrared spectra alone.", "Only a few kinds of bond are examined in naming a mode's motion, so it may also stretch others.", "The lines are at their harmonic, transverse frequencies. Stability away from Γ wasn't calculated. Intensities are areas, averaged over directions and for a mole of the formula as it's written. A relative one has the largest as 100, and is null where symmetry forbids the line. Brackets give the direction of the field that is absorbed. Only the main shares of the kinetic energy are given.", "The remaining notes are on the crystal's structure and ground state.", "r²SCAN puts Eu's filled 4f levels too high, which narrows the gap of a compound of divalent Eu or closes it, and its volume can be 5% too small. It also binds trivalent Eu too weakly, by about 0.6 eV for each Eu atom beyond its usual error, in our test against measurement.", "Beside the open 4f shell of trivalent Ce, Eu or Yb, the gap in r²SCAN+rVV10 usually opens at the 4f levels, and was 4 to 8 times too narrow in our tests on five oxides.", "r²SCAN+rVV10 can choose the wrong magnetic order, or give one to a crystal that really has none."], "caution": "The crystal's structure or ground state is in some doubt; see the notes after the results.", "structure": {"cell": {"a": 7.279, "b": 4.193, "c": 7.412, "beta": 119.69}, "sites": [["Eu", "2e", 0.1658, 0.25, 0.3297], ["Cl", "2e", 0.1155, 0.25, 0.9136], ["Cl", "2e", 0.579, 0.25, 0.6988], ["Cl", "2e", 0.8055, 0.25, 0.3939]], "relaxed_in": "r²SCAN+rVV10", "starting_structure": "a calculated one from the Materials Project"}, "values": {"infrared_active_lines": 9, "strongest_line_cm-1": 159, "its_intensity_km_per_mol": 297, "total_intensity_km_per_mol": 735, "highest_polar_longitudinal_frequency_cm-1": 262, "lines": [{"frequency_cm-1": 85, "symmetry": "Bg", "relative_intensity": null, "raman_active": true, "kinetic_energy": "Eu 94%"}, {"frequency_cm-1": 98, "symmetry": "Ag", "relative_intensity": null, "raman_active": true, "kinetic_energy": "Eu 74%, Cl 26%"}, {"frequency_cm-1": 98, "symmetry": "Ag", "relative_intensity": null, "raman_active": true, "kinetic_energy": "Eu 75%, Cl 25%"}, {"frequency_cm-1": 125, "symmetry": "Bu (⊥ b)", "relative_intensity": 0, "raman_active": false, "kinetic_energy": "Cl 100%"}, {"frequency_cm-1": 158, "symmetry": "Bu (⊥ b)", "relative_intensity": 64, "raman_active": false, "kinetic_energy": "Cl 63%, Eu 37%", "motion": "stretches Eu–Cl"}, {"frequency_cm-1": 158, "symmetry": "Bu (⊥ b)", "relative_intensity": 62, "raman_active": false, "kinetic_energy": "Cl 64%, Eu 36%", "motion": "stretches Eu–Cl"}, {"frequency_cm-1": 159, "symmetry": "Au (∥ b)", "relative_intensity": 100, "raman_active": false, "kinetic_energy": "Cl 59%, Eu 41%", "motion": "stretches Eu–Cl"}, {"frequency_cm-1": 170, "symmetry": "Au (∥ b)", "relative_intensity": 0, "raman_active": false, "kinetic_energy": "Cl 100%"}, {"frequency_cm-1": 171, "symmetry": "Au (∥ b)", "relative_intensity": 0, "raman_active": false, "kinetic_energy": "Cl 100%"}, {"frequency_cm-1": 182, "symmetry": "Ag", "relative_intensity": null, "raman_active": true, "kinetic_energy": "Cl 98%"}, {"frequency_cm-1": 186, "symmetry": "Ag", "relative_intensity": null, "raman_active": true, "kinetic_energy": "Cl 77%, Eu 23%"}, {"frequency_cm-1": 187, "symmetry": "Ag", "relative_intensity": null, "raman_active": true, "kinetic_energy": "Cl 75%, Eu 25%"}, {"frequency_cm-1": 195, "symmetry": "Bg", "relative_intensity": null, "raman_active": true, "kinetic_energy": "Cl 100%"}, {"frequency_cm-1": 197, "symmetry": "Bg", "relative_intensity": null, "raman_active": true, "kinetic_energy": "Cl 100%"}, {"frequency_cm-1": 203, "symmetry": "Bu (⊥ b)", "relative_intensity": 10, "raman_active": false, "kinetic_energy": "Cl 96%"}, {"frequency_cm-1": 204, "symmetry": "Bu (⊥ b)", "relative_intensity": 11, "raman_active": false, "kinetic_energy": "Cl 95%"}, {"frequency_cm-1": 219, "symmetry": "Ag", "relative_intensity": null, "raman_active": true, "kinetic_energy": "Cl 100%"}, {"frequency_cm-1": 220, "symmetry": "Ag", "relative_intensity": null, "raman_active": true, "kinetic_energy": "Cl 100%"}, {"frequency_cm-1": 221, "symmetry": "Ag", "relative_intensity": null, "raman_active": true, "kinetic_energy": "Cl 100%"}, {"frequency_cm-1": 227, "symmetry": "Bg", "relative_intensity": null, "raman_active": true, "kinetic_energy": "Cl 94%", "motion": "stretches Eu–Cl"}, {"frequency_cm-1": 262, "symmetry": "Bu (⊥ b)", "relative_intensity": 0, "raman_active": false, "kinetic_energy": "Cl 100%", "motion": "stretches Eu–Cl"}]}, "ground_state": {"method": "r²SCAN+rVV10", "program": "dft", "energy_above_hull_meV_per_atom": 31, "magnetic_order": "ferromagnetic"}, "notes_on_the_results": {"notes": ["In r²SCAN+rVV10 the gap is under 0.3 eV, so the crystal was relaxed again in PBEsol+U, with a U of 8.8 eV on Eu. These results are for that crystal, and the structure that is given is the one from which it began. The new cell is 3.1% smaller, and its gap on the k-mesh is 1.41 eV.", "The Born charges, as means over directions and each element's atoms, are 3.81 for Eu and −1.27 for Cl. A line's dipole needn't follow from the mean Born charges, since their principal values run from −1.74 to −0.62 for Cl.", "The remaining notes are on the crystal's structure and ground state.", "Its Eu has a moment of about 6 μB, which marks it as trivalent, or nearly so. The real trivalent ion has no moment in its ground state, since its orbital moment, which is left out here, cancels its spin. r²SCAN+rVV10 also puts its one empty majority-spin 4f level at or just above the Fermi level, which closes any real gap or makes it far too narrow."]}, "run_times": {"this_property": ["PBEsol+U single point, 4 runs (8 atoms, spin-polarised): from 9 s (32 k-points, light settings) to 19 s (48 k-points) on 4 vCPUs (AMD EPYC), summing to 52 s.", "PBEsol+U search for the lowest filling of the orbitals, 2 runs (8 atoms, 12 k-points, spin-polarised, light settings): 8 s to 1.7 min each on 4 vCPUs (AMD EPYC).", "PBEsol+U relaxation (8 atoms, 48 k-points, spin-polarised, 7 steps): 41 s on 4 vCPUs (AMD EPYC).", "PBEsol+U relaxation (8 atoms, 180 k-points, spin-polarised, 2 steps): 14 s on 16 vCPUs (AMD EPYC).", "PBEsol+U single point with band energies (8 atoms, 180 k-points, bands at 115 k-points, spin-polarised): 9 s on 16 vCPUs (AMD EPYC).", "PBEsol+U single point with band energies (8 atoms, 180 k-points, bands at 28 k-points, spin-polarised): 28 s on 4 vCPUs (AMD EPYC).", "PBEsol+U DFPT Γ-point phonons, permittivity and Born charges with their ground state (8 atoms, 120 k-points, 480-point k-mesh for the field's response in a reduced basis, 800-point k-mesh for the sum of the electric susceptibility, spin-polarised): 7.8 min on 16 vCPUs (AMD EPYC).", "Together these used 2.4 vCPU-hours."]}}